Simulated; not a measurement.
{"formula": "TmAl3(BO3)4", "space_group": "R32", "property": "refractive index and optical absorption", "method": {"name": "r²SCAN by independent particles, moved to HSE06's gap, without excitons, local fields, phonons or spin–orbit coupling", "program": "our DFT code"}, "notes": ["The 4f electrons of Tm are held in the core, so every transition from or to them is missing, and the real crystal can absorb light below these onsets.", "The onsets share the error of HSE06's gap. In our tests on 19 crystals other than halides to which it gave over 6 eV, HSE06 missed the measured gap, mostly an edge of absorption, by 0.65 eV on average, and was usually too narrow.", "Coordinates of k are in the reciprocal axes of the conventional cell.", "The remaining notes are on the crystal's structure and ground state.", "Tm is calculated as trivalent, with its 4f electrons held in the core, so their moment and levels are left out. Its PAW file is pslibrary's, regenerated with an added f projector that was set by agreement with VASP.", "Tm's empty 4f level may really lie below the conduction band, and narrow the gap.", "The gap in r²SCAN is usually too narrow, unless a real 4f level lies inside it."], "values": {"refractive_index_at_long_wavelengths": 1.71, "electronic_permittivity": 2.93, "refractive_index_at_589_nm": 1.73, "refractive_index_at_589_nm_by_polarisation": {"across c": 1.75, "along c": 1.68}, "birefringence_at_long_wavelengths": 0.06, "birefringence_at_589_nm": 0.062, "abbe_number": 81, "onset_of_direct_absorption_at_1_per_μm_eV": 7.71, "onset_above_band_gap_eV": 0.08, "onset_of_direct_absorption_at_10_per_μm_eV": 8.35, "direct_absorption_at_589_nm_per_μm": 0, "efficiency_of_an_ideal_solar_cell_0.5_μm_thick_by_direct_absorption_percent": 0.0}, "structure": {"cell": {"a": 9.261, "c": 7.19}, "sites": [["Tm", "3a", 0, 0, 0], ["Al", "9d", 0.4445, 0, 0], ["B", "3b", 0, 0, 0.5], ["B", "9e", 0.5562, 0, 0.5], ["O", "9e", 0.1488, 0, 0.5], ["O", "9e", 0.408, 0, 0.5], ["O", "18f", 0.0327, 0.8173, 0.186]], "relaxed_in": "r²SCAN", "starting_structure": "a measured one from the Crystallography Open Database"}, "ground_state": {"method": "r²SCAN", "program": "our DFT code", "energy_above_hull_meV_per_atom": 0, "magnetic_order_without_4f_moments": "none"}, "notes_on_the_results": {"notes": ["Every transition is moved up by 1.22 eV, which makes the least direct gap 7.70 eV, as in HSE06. The band gap in HSE06 is 7.63 eV, and without phonons nothing is absorbed between the two.", "The transition across r²SCAN's least direct gap, at a point near k = (0.19, 0.05, 0.57), is weak: its Kane energy 2|p|²/m is 0.04 eV, as a mean over polarisations (0.06 across c and 0.01 along c). The first transition at that point whose mean Kane energy is 1 eV or more lies 2.37 eV higher.", "Some polarisation reaches 1 per μm at 7.70 eV, and at 7.93 eV all of them do, a spread of 0.24 eV. By axis, it is first reached at 7.70 eV across c and 7.93 eV along c.", "Up to 15 eV, the mean ε₂, smoothed, has peaks of 4.2 at 10.8 eV and 3.5 at 11.8 eV."], "on_the_method": {"known_error": "We have no test with 4f electrons held in the core, and in our tests on 54 other crystals with direct gaps over 1.2 eV, it missed the refractive index measured below the gap by 3% on average."}}, "run_times": {"this_property": ["Our DFT code, HSE06 single point with band energies (20 atoms, 28 k-points, bands at 5 k-points): 51 s on 16 vCPUs (AMD EPYC).", "Our DFT code, r²SCAN single point with independent-particle optics, 2 runs (20 atoms, 100 k-points): 15 s (1 k-point for the optics, 39 empty bands) and 1.7 min (54 empty bands) on 4 vCPUs (AMD EPYC).", "Together these used 21 vCPU-minutes."]}}